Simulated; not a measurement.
{"fragment": "Mo((CH3)3CN)2(N(CH3)2)2", "formula": "MoC12H30N4", "covered_by": "Si*, 25 in the cell, or 14.3 a nm²", "face": "Mo(110)", "about": "Part of a network of reactions for the thermal atomic layer deposition of Mo on itself. The slab was cut from the crystal at rev-vdW-DF2's lattice (a = 3.149 Å), and is 6.7 Å thick, with its lowest 50% of atoms held. In rev-vdW-DF2's tests of this slab with Cl, CO and an adatom, a finer k-mesh than the energies' moved an energy of adsorption by up to 0.03 eV (1.5%), a wider cell (where the site was the same) by 0.02 eV (0.8%), and more held layers by 0.02 eV (0.9%), where the percentages are of those energies' mean size. ", "method": "Plane-wave PAW DFT in our DFT code. rev-vdW-DF2 made the structures and vibrations, from starts that learned potentials proposed, and r²SCAN+rVV10, optB88-vdW and RPBE are single points on those structures. optB88-vdW is close kin to rev-vdW-DF2, so their agreement shows little. RPBE has no dispersion, so it binds large fragments too weakly, to the slab and to each other. A star marks what is adsorbed. Energies are electronic, with no zero-point energy unless they say so. PET-MAD ran with D3 dispersion. The slab is Mo100, with its lowest 50 atoms held, in a cell of 1.75 nm² by 27.5 Å, with a dipole correction. Its k-mesh is 2×2 shifted for structures and 3×3 for energies, which are extrapolated from a Gaussian smearing of 0.2 eV. Each energy had a search for lower electronic states. rev-vdW-DF2's also tested for a magnet, and the other methods have spin only where it found one. In a bond or a structure the slab's atoms are marked (s) and the layer's (l), and z is from the slab's highest atom under the layer alone. Atoms count as bonded within 1.22 times the sum of their covalent radii plus 0.1 Å, and hollows of different stacking aren't told apart. Wavenumbers are with the slab held still, so by the reduced mass the stretch of a bond to one of its atoms is too low, by up to about half where that atom is much the lighter. The layer is held still too, so the stretch of a heavy atom's bond to one of its light atoms can be several times too low. The layer serves as the surface. Its atoms stay near their places in the lowest arrangement found in which all touch the slab, and none of the slab's moves by over about 1.8 Å. Each energy is taken against that layer alone. Whatever the equation names is added to the whole layer. Whether such a layer would form, or last at a process's temperature, isn't tested here.", "the_layer_alone_in_rev-vdW-DF2": {"copies_by_their_bonds": {"Si to 3 Mo": 17, "Si to 4 Mo": 5, "Si to 2 Mo": 3}, "contacts_of_bonding_length_between_copies": {"Si–Si": 42}}, "known_errors": ["Against 9 binding energies of H, O and small molecules on Ru, Rh and Ir, derived from measurements, the mean absolute error was 0.33 eV (29% of the mean size) in rev-vdW-DF2, 0.49 (43%) in r²SCAN+rVV10, 0.33 (29%) in optB88-vdW and 0.29 (25%) in RPBE. In rev-vdW-DF2, all of them were too strong. RPBE's error is mostly that of NH₃ and two alkanes, which it binds too weakly or not at all. In rev-vdW-DF2, 7 differences between them of over 0.2 eV (0.61 on average) were 25% off, and 100% had the right sign. So rev-vdW-DF2 missed our pass mark (0.2 eV and 25%, with differences under 50% off and 85% right in sign). Trends between faces are barely tested. No measured case had a halogen, a precursor or a large ligand, or was on Mo or a compound.", "In all 26 whole reactions that were checked against tabulated enthalpies (of metal halides, carbonyls and RuO₄), all four methods put the way from the gaseous precursor to the film too far uphill, by a mean 1.6 to 1.9 eV a molecule (47% to 57% of the mean size). Their spread doesn't show this error, and how it's shared among the steps is unknown.", "That check is of clean faces. Among spectators only two values were checked, water's binding among O on Ru and CO's barrier to burning among O on Rh (with 0.44 of a layer, against the measured 0.5), and the mean absolute error was 0.18 eV (20% of the mean size) in rev-vdW-DF2, 0.33 (37%) in r²SCAN+rVV10, 0.18 (21%) in optB88-vdW and 0.27 (30%) in RPBE. These are too few for a pass.", "A lower arrangement may exist. A fragment that is no step's reactant has seldom had such a start.", "Of 161 random states and tops on covered faces, a search twice as long from another seed found one lower by over 0.1 eV for 29 (18%), by 1.12 eV at most, and only a higher one for 25. It found one for 1 of the 2 that had none.", "In 14 random cases with no spin in the narrower cells, VASP's r²SCAN+rVV10 gave the saddles' heights over their two ends within 0.008 eV of this program's on average (1.0% of their mean size), and 0.04 eV at worst."], "search": "The learned potential PET-MAD relaxed 112 starts, and then 96 changes to the lowest. The starts brought the free molecule down onto the layer, and as that could bond its centre to the surface, 72 more were docked. Another learned potential relaxed the lowest again, with more starts. DFT relaxed 4 of the proposed structures.", "reaction": "Mo((CH3)3CN)2(N(CH3)2)2(g) → Mo((CH3)3CN)2(N(CH3)2)2*", "its_energy_eV": {"covered": {"rev-vdW-DF2": -2.13, "r²SCAN+rVV10": -2.49, "optB88-vdW": -2.19, "RPBE": 0.73, "range": "3.22 eV, 171% of their mean size (0.36 eV without RPBE)", "signs": "differ, but only by RPBE's"}, "clean": {"rev-vdW-DF2": -4.68, "r²SCAN+rVV10": -5.28, "optB88-vdW": -4.69, "RPBE": -0.43}}, "rise_from_the_clean_face_eV": {"rev-vdW-DF2": 2.55, "r²SCAN+rVV10": 2.78, "optB88-vdW": 2.49, "RPBE": 1.16, "range": "1.62 eV, 72% of their mean size (0.29 eV without RPBE)", "signs": "agree"}, "in_rev-vdW-DF2": {"bonded": "Mo to 2 Si; N to 1 Si (×2)", "bonded_on_the_clean_face": "Mo to 4 Mo; N to 1 Mo (×4)", "bonds_to_the_slab_Å": {"Mo1–Si(l)": [2.81, 2.89], "N34–Si(l)": [1.92], "N43–Si(l)": [1.95]}, "own_bonds_Å": {"C2–C6": 1.54, "C6–C7": 1.54, "C6–C11": 1.54, "Mo1–N15": 1.77, "C6–N15": 1.45, "C16–C20": 1.54, "C20–C21": 1.54, "C20–C25": 1.54, "Mo1–N29": 1.77, "C20–N29": 1.45, "Mo1–N34": 2.31, "C30–N34": 1.49, "N34–C35": 1.49, "Mo1–N43": 2.32, "C39–N43": 1.49, "N43–C44": 1.49}, "bader_charge_e": -0.46, "bader_charges_e": {"Mo1": 1.91, "C2": 0.02, "C6": 0.38, "C7": 0.03, "C11": 0.03, "N15": -0.99, "C16": 0.02, "C20": 0.38, "C21": 0.02, "C25": 0.03, "N29": -0.99, "C30": 0.27, "N34": -1.3, "C35": 0.28, "C39": 0.28, "N43": -1.28, "C44": 0.27}, "work_function_eV": {"the_layer_alone": 4.99, "with_it": 3.58}, "structure_Å": "Mo1 0.00 0.00 4.43; C2 3.32 1.39 6.31; H3 4.00 1.58 7.15; H4 3.82 0.75 5.58; H5 3.11 2.36 5.83; C6 2.02 0.73 6.82; C7 2.38 -0.56 7.59; H8 1.47 -1.14 7.82; H9 3.07 -1.20 7.02; H10 2.87 -0.29 8.54; C11 1.27 1.65 7.80; H12 1.00 2.61 7.33; H13 1.92 1.88 8.66; H14 0.36 1.17 8.17; N15 1.17 0.40 5.69; C16 -2.85 -2.38 6.07; H17 -2.01 -3.00 6.39; H18 -3.71 -2.60 6.72; H19 -3.13 -2.65 5.04; C20 -2.52 -0.88 6.17; C21 -3.80 -0.08 5.88; H22 -4.60 -0.42 6.55; H23 -3.65 1.00 6.05; H24 -4.13 -0.23 4.84; C25 -2.00 -0.55 7.58; H26 -2.75 -0.84 8.33; H27 -1.07 -1.10 7.79; H28 -1.80 0.52 7.68; N29 -1.51 -0.53 5.18; C30 2.38 -2.10 4.32; H31 2.52 -2.05 5.40; H32 2.90 -1.25 3.86; H33 2.82 -3.05 3.96; N34 0.93 -2.07 4.01; C35 0.30 -3.10 4.89; H36 0.37 -2.76 5.93; H37 -0.75 -3.24 4.61; H38 0.83 -4.06 4.78; C39 -1.60 2.66 4.97; H40 -1.79 3.74 4.87; H41 -1.31 2.43 6.01; H42 -2.52 2.12 4.73; N43 -0.51 2.23 4.05; C44 0.67 3.06 4.42; H45 1.57 2.70 3.90; H46 0.85 2.99 5.50; H47 0.50 4.12 4.16; Si(l) -1.21 -0.01 1.89; Si(l) 1.43 0.30 1.94; Si(l) 0.55 -2.47 2.17; Si(l) -1.12 2.49 2.22"}, "doubts": ["Some of these results are doubtful; see the notes after them."], "notes_on_the_results": {"doubts": ["In rev-vdW-DF2 1 of 4 starts of Mo((CH3)3CN)2(N(CH3)2)2* didn't stay as they were. The lowest of those left the surface or changed its bonds, 0.07 eV above the given state."]}, "run_times": ["a search for a fragment's layers with the learned potential PET-MAD (137 atoms): 3,176 s on 16 vCPUs (AMD EPYC).", "anneals by molecular dynamics, and relaxations with a learned potential, and not DFT, 3 runs (125 to 130 atoms): 106 to 159 s each on one shared H100.", "relaxations with a learned potential, and not DFT, 4 runs (125 to 172 atoms): 2 to 51 s each on one shared H100.", "rev-vdW-DF2 relaxation of a slab in our DFT code, 20 runs (125 to 172 atoms): 150 to 1,309 s each on 16 vCPUs (AMD EPYC, Intel Xeon).", "rev-vdW-DF2 single point on a slab in our DFT code, with a search for lower electronic states, 2 runs (125 atoms): 64 to 1,086 s each on 16 vCPUs (AMD EPYC, Intel Xeon).", "a search for a fragment's poses with the learned potential PET-MAD (172 atoms): 3,146 s on 16 vCPUs (AMD EPYC).", "a run of our DFT code that needed more memory, 2 runs (125 to 172 atoms): 550 to 899 s each on 16 vCPUs (Intel Xeon).", "rev-vdW-DF2 single point on a slab in our DFT code, with a search for lower electronic states, 2 runs (125 to 172 atoms): 283 to 616 s each on 32 vCPUs (AMD EPYC, Intel Xeon).", "r²SCAN+rVV10 single point on a slab in our DFT code, with a search for lower electronic states, 2 runs (125 to 172 atoms): 453 to 465 s each on 16 vCPUs (AMD EPYC, Intel Xeon).", "optB88-vdW single point on a slab in our DFT code, with a search for lower electronic states, 2 runs (125 to 172 atoms): 133 to 144 s each on 16 vCPUs (AMD EPYC).", "RPBE single point on a slab in our DFT code, with a search for lower electronic states, 2 runs (125 to 172 atoms): 109 to 429 s each on 16 vCPUs (AMD EPYC, Intel Xeon).", "rev-vdW-DF2 force constants of an adsorbate by finite differences in our DFT code, 8 runs (172 atoms): 1,589 to 3,618 s each on 16 vCPUs (AMD EPYC, Intel Xeon)."]}